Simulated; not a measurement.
{"formula": "MgTiO3", "space_group": "R-3", "property": "the elastic constants, and the bulk, shear and Young's moduli", "method": {"name": "small strains, starting from the crystal as relaxed in LAK", "program": "VASP 6.6.1", "run_in": "LAK", "as_run": ["VASP strained the relaxed crystal, in LAK."], "in_general": "The cell is strained slightly along each independent direction, its atoms are relaxed, and the elastic constants are read from the stresses, in the ground state's own method and magnetic order. The moduli are Hill's means for a dense polycrystal at 0 K. They say how a perfect crystal gives at first, and nothing of when it yields or breaks. Our DFT code, VASP or ABINIT gives the forces and stresses, and our own scripts fit the constants to them. Outside our DFT code they also relax the atoms, and they correct VASP's stress for its cutoff."}, "notes": ["VASP strained the relaxed crystal, in LAK."], "values": {"bulk_modulus_in_GPa": 178, "shear_modulus_in_GPa": 96, "Young's_modulus_in_GPa": 245}, "structure": {"cell": {"a": 5.074, "c": 13.923}, "sites": [["Mg", "6c", 0, 0, 0.1457], ["Ti", "6c", 0, 0, 0.3569], ["O", "18f", 0.0178, 0.3708, 0.9196]], "relaxed_in": "LAK", "starting_structure": "a measured one from the Crystallography Open Database"}, "notes_on_the_results": {"notes": ["Elastic constants in GPa (atoms relaxed under strains of about 1%, x along a and y in the plane of a and b): C₁₁ = 346, C₁₂ = 141, C₁₃ = 89.4, C₃₃ = 287, C₄₄ = 85.6, C₁₄ = 17.0, C₁₅ = 4.3.", "A polycrystal, by Hill's mean: bulk modulus 178 GPa, shear modulus 96.3 GPa, Young's modulus 245 GPa, Poisson's ratio 0.27."]}, "run_times": {"this_calculation": ["The learned potential PET-OMat, finite-difference Hessian to precondition DFT's relaxation, 4 runs (10 atoms): 10 to 12 s each on 4 vCPUs (Intel Xeon), summing to 44 s.", "VASP, LAK relaxation in a fixed cell for the elastic constants, 4 runs (10 atoms, 6×6×6 k-mesh, 3 steps): 5.3 to 6.5 min each on 16 vCPUs (AMD EPYC), summing to 23 min.", "Together these used 6.1 vCPU-hours."]}}